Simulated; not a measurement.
{"material": "amorphous SiO₂/largely crystalline HfO₂ with an oxide layer of 75% Al and 25% Ag", "family": "dipole layers between amorphous silica and largely crystalline hafnia", "design": {"dopant": "Al", "codopant": "Ag", "share": 25}, "added_cations_1e14_per_cm2": {"Ag": 1.81, "Al": 5.44}, "method": "Learned potentials made this structure. NEP89 quenched the two films, and PET-MAD relaxed them, and then, with every mass set to 25 u, melted the middle of the stack at 5000 K, held it at 3200 K for 4.5 ps, cooled it to 1400 K in 9 ps and then to 100 K, and relaxed it. r²SCAN at 500 eV (PAW, Γ point, dipole correction) then relaxed it for up to 12 steps, towards 0.12 eV/Å. Atoms tagged 0 stayed where the potentials put them, and those tagged 2 moved as one body. The undoped stacks' and crystalline oxides' values were calculated beforehand in the DFT code, with the same PAW files. A threshold shift is the vacuum step of a blank, which is the same stack with a layer of HfO₂, less this stack's.", "check_against_measurements": "This method missed its check: for six elements, differences between mean shifts were 0.32 V off, where 0.25 was allowed and predicting no change gives 0.44. That supports a large change's direction, and not its size. The other quantities are unchecked. No measured shift was compared for Ag. Measured with Al alone, in other stacks: +40 mV for each 10¹⁴/cm² (Suarez-Segovia et al., IEEE Electron Device Letters), and +0.12 V for 0.56 nm of its oxide (Zheng et al., IEEE Transactions on Electron Devices, 2022).", "limits": "There is no silicon channel, gate metal or fixed charge, and the layer was put at the interface by hand. The potentials have no explicit long-range electrostatics. PET-MAD's energies favour large dipoles more than r²SCAN's do, so it probably exaggerates differences between layers. The slab's free faces can set its gap. The melt's height is fixed by an assumed volume for each oxide, which the added thickness mostly repeats.", "note": "This is one small glass. Its step scatters from glass to glass by 0.6 to 1.2 V, depending on the layer, so only the mean of many is a prediction. A state's shares are as the DFT code divides it among the atoms, and another division would give other shares.", "zero_of_the_shifts": "The blank only adds HfO₂ to HfO₂, which should shift nothing, yet its vacuum step lies 0.26 ± 0.05 V from that of the stack with no layer, for an unknown cause. So the zero of these shifts is unsure by about that much, and those from the blank were mostly more negative than the measured ones.", "threshold_shift_of_all_cells_V": {"mean": -0.353, "standard_error": 0.078, "cells": 125, "mean_from_the_stack_with_no_layer": -0.095}, "r2SCAN": {"vacuum_step_hafnia_less_silica_eV": -1.788, "slab_gap_eV": 3.569, "highest_filled_state_shares": {"Si": 0.01, "O": 0.41, "Hf": 0.02, "Ag": 0.56, "Al": 0.01}, "lowest_empty_state_shares": {"Si": 0.0, "O": 0.47, "Hf": 0.52, "Ag": 0.0, "Al": 0.0}, "threshold_shift_V": -0.129, "largest_force_left_eV_per_angstrom": 0.107, "dopants": {"Ag": {"effective_coordination_number": 3.11, "oxygen_bond_angstrom": 2.305, "share_of_its_oxygens_on_Si": 0.5, "share_of_its_oxygens_on_Hf": 0.5}, "Al": {"effective_coordination_number": 3.95, "oxygen_bond_angstrom": 1.775, "share_of_its_oxygens_on_Si": 0.25, "share_of_its_oxygens_on_Hf": 0.7}}, "Si_O_Si_bridges": 43, "oxygens_on_one_Si": 10, "O_O_bonds": 0}, "structure_from_the_learned_potentials": {"cell_angstrom": [10.5, 10.5, 28.0], "elements": "Si Si O O Si O Si O O O O O Si O O O Si O O O O Si O O Si O O O O O Si O O O O O O Si O O Si O O O Si O O O O O O Si O Si O O O Si O Si Si O Si Si Si Si Si O Si O Si O O O O Hf O Hf O O Hf O O Hf Hf Hf O Hf Hf O Hf O O O O O O O O Hf Hf O O O Hf Hf O Hf O O O O O Hf O O Hf Hf O O O Hf O O O O O Hf O O O Hf Hf O O O O Hf Hf Hf O O O O Ag O O O O O Al O Al O Al Ag O O Al Al Al O", "tags": "111011001010100101001111001110011000111011100111001000000111101000000110222122221111121121111222212122212212221121122211112111211122212211212121111111111111111111", "positions_angstrom": [[7.577, 8.465, 11.193], [9.752, 4.417, 11.278], [9.703, 7.594, 9.759], [8.092, 8.083, 7.558], [0.08, 2.474, 8.868], [8.767, 7.781, 12.109], [3.524, 4.917, 7.584], [3.116, 3.634, 6.64], [1.66, 9.617, 10.086], [4.098, 6.416, 5.092], [4.339, 3.277, 11.165], [0.769, 2.7, 5.663], [10.106, 7.309, 11.3], [2.774, 8.664, 6.062], [2.64, 6.227, 7.225], [7.647, 1.662, 9.478], [5.498, 5.743, 5.724], [10.463, 3.524, 10.142], [1.29, 6.825, 5.136], [4.812, 10.078, 5.656], [4.174, 9.311, 10.682], [4.409, 4.752, 10.464], [0.106, 5.789, 11.42], [3.109, 1.142, 10.223], [6.309, 0.128, 5.85], [5.06, 5.32, 7.231], [6.378, 8.963, 12.125], [4.223, 5.779, 11.661], [3.393, 4.724, 9.192], [6.863, 2.955, 7.294], [2.055, 2.389, 6.619], [5.16, 2.002, 9.016], [3.623, 6.437, 14.322], [10.346, 6.828, 7.477], [1.585, 2.335, 8.177], [8.13, 5.674, 8.571], [4.486, 9.846, 13.507], [8.68, 0.794, 10.405], [5.364, 0.894, 11.521], [6.619, 6.899, 5.668], [1.108, 9.707, 11.626], [10.042, 1.079, 9.482], [7.012, 7.22, 10.3], [3.594, 10.123, 8.091], [2.75, 7.057, 5.831], [8.187, 4.847, 11.023], [5.89, 4.872, 9.814], [8.085, 9.756, 10.349], [6.418, 1.572, 5.091], [9.166, 7.465, 5.236], [10.19, 10.449, 11.78], [3.431, 10.082, 6.485], [10.021, 4.987, 5.726], [7.791, 7.989, 5.951], [2.642, 0.963, 6.121], [6.151, 4.342, 5.117], [6.517, 0.387, 7.435], [3.988, 6.881, 15.842], [0.852, 8.111, 11.946], [3.144, 10.112, 9.672], [4.519, 1.852, 10.477], [9.66, 3.036, 7.646], [7.258, 5.651, 9.944], [9.029, 7.041, 8.398], [10.364, 6.546, 5.866], [6.956, 3.012, 5.66], [6.589, 1.735, 8.321], [8.534, 3.008, 5.264], [9.867, 3.431, 6.071], [9.633, 3.935, 12.822], [5.019, 9.824, 12.006], [7.341, 9.453, 5.398], [6.084, 7.325, 22.903], [8.477, 9.074, 20.896], [3.277, 0.324, 22.85], [3.532, 3.272, 15.445], [5.755, 2.074, 21.092], [9.894, 0.321, 21.381], [6.084, 0.325, 22.903], [3.227, 9.075, 20.893], [0.461, 0.61, 17.603], [3.21, 1.33, 14.921], [9.958, 2.249, 16.533], [8.964, 4.206, 17.592], [8.02, 4.366, 13.918], [7.228, 9.074, 22.48], [0.926, 10.41, 15.566], [3.631, 2.28, 18.618], [4.642, 7.324, 21.376], [4.631, 7.162, 19.108], [3.096, 8.503, 18.478], [0.186, 5.498, 17.486], [4.989, 8.136, 15.818], [5.755, 5.574, 21.091], [3.226, 2.075, 20.894], [0.835, 0.321, 22.906], [3.226, 5.578, 20.894], [10.097, 3.892, 19.267], [8.525, 3.825, 22.855], [5.376, 5.383, 18.372], [1.98, 5.571, 22.481], [6.084, 3.825, 22.905], [0.505, 9.073, 21.093], [4.874, 0.811, 19.296], [7.229, 5.574, 22.481], [1.98, 2.072, 22.481], [5.33, 3.58, 19.311], [7.229, 2.073, 22.482], [0.834, 3.822, 22.909], [3.275, 3.824, 22.849], [8.896, 0.078, 14.372], [9.863, 0.281, 19.278], [8.476, 2.075, 20.897], [4.549, 10.08, 15.533], [3.679, 9.968, 17.34], [3.276, 7.325, 22.852], [9.892, 7.322, 21.381], [4.643, 3.825, 21.377], [7.661, 2.515, 17.639], [3.042, 4.289, 18.503], [1.229, 9.274, 18.031], [1.377, 5.084, 19.087], [0.504, 5.572, 21.094], [6.253, 0.38, 15.872], [9.278, 4.486, 15.482], [9.335, 7.842, 18.733], [0.504, 2.072, 21.096], [6.741, 1.688, 19.219], [4.626, 5.509, 16.526], [1.802, 1.83, 18.194], [0.836, 7.322, 22.906], [1.981, 9.071, 22.48], [9.892, 3.822, 21.382], [8.428, 1.613, 11.81], [8.525, 7.324, 22.856], [8.526, 0.323, 22.854], [1.679, 3.86, 15.392], [0.3, 7.522, 17.463], [4.644, 0.326, 21.378], [7.99, 1.159, 16.039], [5.754, 9.075, 21.09], [4.578, 2.528, 16.938], [8.476, 5.576, 20.896], [7.253, 10.416, 18.803], [1.415, 7.057, 14.088], [0.363, 1.916, 13.87], [1.614, 7.029, 19.088], [1.998, 10.316, 12.801], [4.478, 3.853, 13.881], [7.672, 2.549, 14.573], [0.115, 3.212, 15.137], [6.514, 5.533, 13.591], [4.764, 5.5, 13.303], [9.12, 10.042, 16.887], [9.906, 9.516, 15.343], [5.9, 2.186, 13.274], [2.692, 7.338, 16.757], [10.275, 7.841, 15.525], [9.527, 1.038, 13.016], [1.711, 0.762, 14.223], [8.678, 9.454, 18.981], [7.316, 5.251, 17.939]]}, "structure_after_r2SCAN": {"cell_angstrom": [10.5, 10.5, 28.0], "elements": "Si Si O O Si O Si O O O O O Si O O O Si O O O O Si O O Si O O O O O Si O O O O O O Si O O Si O O O Si O O O O O O Si O Si O O O Si O Si Si O Si Si Si Si Si O Si O Si O O O O Hf O Hf O O Hf O O Hf Hf Hf O Hf Hf O Hf O O O O O O O O Hf Hf O O O Hf Hf O Hf O O O O O Hf O O Hf Hf O O O Hf O O O O O Hf O O O Hf Hf O O O O Hf Hf Hf O O O O Ag O O O O O Al O Al O Al Ag O O Al Al Al O", "tags": "111011001010100101001111001110011000111011100111001000000111101000000110222122221111121121111222212122212212221121122211112111211122212211212121111111111111111111", "positions_angstrom": [[7.617, 8.427, 11.183], [9.808, 4.378, 11.248], [9.708, 7.599, 9.752], [8.092, 8.083, 7.558], [0.083, 2.444, 8.845], [8.814, 7.754, 12.101], [3.524, 4.917, 7.584], [3.116, 3.634, 6.64], [1.696, 9.52, 10.03], [4.098, 6.416, 5.092], [4.297, 3.235, 11.144], [0.769, 2.7, 5.663], [10.141, 7.28, 11.278], [2.774, 8.664, 6.062], [2.64, 6.227, 7.225], [7.64, 1.647, 9.483], [5.498, 5.743, 5.724], [10.504, 3.47, 10.126], [1.29, 6.825, 5.136], [4.812, 10.078, 5.656], [4.218, 9.264, 10.651], [4.439, 4.706, 10.45], [0.14, 5.761, 11.346], [3.104, 1.082, 10.221], [6.309, 0.128, 5.85], [5.06, 5.32, 7.231], [6.428, 8.95, 12.109], [4.308, 5.74, 11.649], [3.412, 4.731, 9.19], [6.863, 2.955, 7.294], [2.055, 2.389, 6.619], [5.15, 1.999, 8.998], [3.768, 6.343, 14.285], [10.346, 6.828, 7.477], [1.585, 2.335, 8.177], [8.13, 5.674, 8.571], [4.53, 9.814, 13.467], [8.69, 0.754, 10.36], [5.382, 0.86, 11.466], [6.619, 6.899, 5.668], [1.159, 9.636, 11.57], [10.037, 1.036, 9.422], [7.028, 7.159, 10.336], [3.594, 10.123, 8.091], [2.75, 7.057, 5.831], [8.232, 4.785, 11.019], [5.936, 4.78, 9.821], [8.104, 9.716, 10.317], [6.418, 1.572, 5.091], [9.166, 7.465, 5.236], [10.252, 10.383, 11.715], [3.431, 10.082, 6.485], [10.021, 4.987, 5.726], [7.791, 7.989, 5.951], [2.642, 0.963, 6.121], [6.151, 4.342, 5.117], [6.517, 0.387, 7.435], [4.188, 6.831, 15.775], [0.9, 8.053, 11.927], [3.168, 10.058, 9.658], [4.503, 1.817, 10.451], [9.66, 3.036, 7.646], [7.284, 5.598, 9.953], [9.029, 7.041, 8.398], [10.364, 6.546, 5.866], [6.956, 3.012, 5.66], [6.589, 1.735, 8.321], [8.534, 3.008, 5.264], [9.867, 3.431, 6.071], [9.755, 3.896, 12.793], [5.061, 9.792, 11.966], [7.341, 9.453, 5.398], [6.349, 7.208, 22.781], [8.742, 8.957, 20.774], [3.542, 0.207, 22.728], [3.664, 3.224, 15.37], [6.02, 1.958, 20.97], [10.159, 0.204, 21.259], [6.349, 0.208, 22.781], [3.492, 8.959, 20.771], [0.697, 0.517, 17.47], [3.316, 1.295, 14.847], [10.16, 2.187, 16.424], [9.2, 4.107, 17.497], [8.131, 4.316, 13.877], [7.493, 8.957, 22.358], [1.08, 10.314, 15.449], [3.863, 2.156, 18.49], [4.907, 7.208, 21.254], [4.872, 7.077, 19.012], [3.313, 8.436, 18.425], [0.432, 5.408, 17.374], [5.146, 8.114, 15.706], [6.02, 5.457, 20.969], [3.491, 1.959, 20.772], [1.1, 0.204, 22.784], [3.491, 5.461, 20.772], [10.357, 3.789, 19.156], [8.79, 3.709, 22.733], [5.602, 5.291, 18.287], [2.245, 5.455, 22.359], [6.349, 3.709, 22.783], [0.77, 8.956, 20.971], [5.122, 0.702, 19.182], [7.494, 5.457, 22.359], [2.245, 1.955, 22.359], [5.541, 3.469, 19.196], [7.494, 1.957, 22.359], [1.099, 3.706, 22.787], [3.54, 3.708, 22.727], [9.042, -0.013, 14.297], [10.122, 0.178, 19.161], [8.741, 1.959, 20.775], [4.702, 10.067, 15.474], [3.855, 9.923, 17.284], [3.541, 7.208, 22.73], [10.157, 7.205, 21.259], [4.908, 3.709, 21.255], [7.89, 2.418, 17.553], [3.275, 4.188, 18.345], [1.455, 9.187, 17.926], [1.624, 4.995, 18.956], [0.769, 5.456, 20.972], [6.438, 0.303, 15.805], [9.42, 4.433, 15.41], [9.597, 7.745, 18.611], [0.769, 1.956, 20.974], [6.991, 1.576, 19.119], [4.868, 5.48, 16.451], [2.021, 1.756, 18.059], [1.101, 7.205, 22.784], [2.246, 8.954, 22.358], [10.157, 3.705, 21.26], [8.495, 1.562, 11.78], [8.79, 7.208, 22.734], [8.791, 0.206, 22.732], [1.816, 3.821, 15.253], [0.56, 7.426, 17.329], [4.909, 0.209, 21.256], [8.177, 1.08, 15.95], [6.02, 8.958, 20.968], [4.775, 2.42, 16.802], [8.741, 5.46, 20.774], [7.5, 10.306, 18.737], [1.592, 6.931, 14.014], [0.485, 1.841, 13.771], [1.85, 6.939, 19.002], [2.092, 10.257, 12.698], [4.654, 3.768, 13.83], [7.864, 2.473, 14.496], [0.254, 3.164, 15.002], [6.641, 5.507, 13.565], [4.906, 5.426, 13.259], [9.317, 9.964, 16.808], [10.054, 9.418, 15.25], [6.101, 2.14, 13.149], [2.895, 7.264, 16.695], [10.462, 7.756, 15.424], [9.629, 0.979, 12.951], [1.843, 0.702, 14.12], [8.939, 9.357, 18.83], [7.537, 5.129, 17.858]]}, "run_times": ["melt and quench of 2 cells with the learned potential PET-MAD, 64 runs (162 atoms): 2,179 to 6,500 s each on 4 vCPUs (AMD EPYC, Intel Xeon).", "r²SCAN relaxation, 127 runs (162 atoms): 92 to 948 s each on 16 vCPUs (AMD EPYC, Intel Xeon).", "HSE06 single point, 4 runs (162 atoms): 328 to 1,134 s each on 16 vCPUs (AMD EPYC, Intel Xeon)."]}